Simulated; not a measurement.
{"formula": "Na3LiPa2S6", "space_group": "C2/m", "property": "relaxed structure and formation energy", "method": {"name": "r²SCAN", "program": "dft", "known_error": "On compounds of Pa to Cm in our tests, with or without rVV10, it missed over 50 measured formation enthalpies by 0.07 to 0.08 eV per atom and 147 volumes by 2.2% on average. Its competing phases and elements may have used any of our builds. Put on one zero, their energies agreed within 0.13 meV per atom in nine of ten, but about one magnetic run in fifty ended in another state."}, "notes": ["A learned potential took the relaxation's first steps, and DFT finished it. No distortion of lower symmetry was looked for, except any that an order of spins or orbitals brings, so the crystal may be unstable against one.", "The values with spin–orbit coupling rest on a further run, with no atom moved and the spins started along c. All the others leave it out. With Pa to Cm we haven't tested the coupling's effect on the formation energy against measurement, and it can differ much between functionals and between programs.", "The hull is built from a list of measured and predicted phases of these elements, in the same method. Most of those were relaxed by a learned potential and then loosely by DFT, which in a few left the potential's cell as it was.", "In our tests the cohesive energies of Th to Cm missed by up to 1 eV per atom.", "A label such as Na1 counts that element's sites, in the structure's order.", "The formation energy is relative to bcc Na, bcc Li, tetragonal Pa and orthorhombic S₈.", "Our list of phases has no other structure of this formula, so none was compared.", "Few compounds of Pa have been made, so a missing competing phase is likelier than usual.", "A partly filled 5f shell has several states in r²SCAN, and a calculation can end in one that is up to 0.1 eV per atom above the lowest, with another gap and another ranking of the magnetic orders.", "The moments on protactinium are the spins alone, without the orbital moment, which opposes the spin and is usually as large or larger. The real moments on protactinium, and their order, may be quite different, or they may vanish.", "Protactinium has no stable isotope, so this crystal is radioactive.", "With spin–orbit coupling a gap in r²SCAN is usually too narrow, so it needn't be nearer the real one than the gap without.", "r²SCAN can choose the wrong magnetic order, or give one to a crystal that really has none."], "structure": {"cell": {"a": 6.967, "b": 12.056, "c": 6.985, "beta": 109.41}, "sites": [["Na", "2a", 0, 0, 0], ["Na", "4g", 0, 0.3381, 0], ["Li", "2d", 0, 0.5, 0.5], ["Pa", "4h", 0, 0.1671, 0.5], ["S", "4i", 0.2338, 0, 0.7302], ["S", "8j", 0.2481, 0.3286, 0.7293]], "relaxed_in": "r²SCAN", "before_relaxation": {"source": "a calculated one from the Alexandria database", "space_group": "C2/m", "cell": {"a": 6.904, "b": 11.947, "c": 7.04, "beta": 109.04}, "sites": [["Na", "2a", 0, 0, 0], ["Na", "4g", 0, 0.3382, 0], ["Li", "2d", 0, 0.5, 0.5], ["Pa", "4h", 0, 0.1669, 0.5], ["S", "4i", 0.2336, 0, 0.7269], ["S", "8j", 0.2469, 0.3287, 0.7265]]}}, "values": {"formation_energy_eV_per_atom": -1.748, "energy_above_hull_meV_per_atom": 1, "cohesive_energy_eV_per_atom": 4.69, "band_gap_eV": 0.79, "gap_is_direct": false, "least_direct_gap_eV": 0.82, "density_g_per_cm3": 4.38, "volume_Å3_per_atom": 23.06, "magnetic_order": "antiferromagnetic", "kind_of_order_is_decided_in_this_method": true, "net_moment_μB_per_formula_unit": 0.0, "formation_energy_with_spin_orbit_eV_per_atom": -1.746, "band_gap_with_spin_orbit_eV": 0.62, "dimensions_of_bonding": 3, "is_polar": false, "nearest_neighbours_Å": {"Pa–S": 2.74, "Li–S": 2.83, "Na–S": 2.87}, "neighbours": {"Na1": "6 S (2 at 2.87 and 4 at 2.95 Å) [NaS₆ octahedron, angles 86 to 94°]", "Na2": "6 S (4 at 2.91 and 2 at 2.96 Å) [NaS₆ octahedron, angles 85 to 96°]", "Li": "6 S at 2.83 Å [LiS₆ octahedron, angles 86 to 94°]", "Pa": "6 S (4 at 2.74 and 2 at 2.75 Å) [PaS₆ octahedron, angles 86 to 93°]", "S1": "2 Pa at 2.75 Å, 1 Li at 2.83 Å and 3 Na (1 at 2.87 and 2 at 2.91 Å)", "S2": "2 Pa at 2.74 Å, 1 Li at 2.83 Å and 3 Na (1 at 2.91, 1 at 2.95 and 1 at 2.96 Å)"}, "shortest_distances_of_other_pairs_Å": {"Na–Na": 3.9}, "lowest_mixture_of_other_formulas": [{"formula": "Na2PaS3", "space_group": "C2/m", "share_of_atoms": 0.75, "formation_energy_eV_per_atom": -1.759, "structure_is_by_analogy": true}, {"formula": "Li3PaS4", "space_group": "P2/c", "share_of_atoms": 0.121, "formation_energy_eV_per_atom": -1.694, "structure_is_from": "Alexandria"}, {"formula": "Pa7S12", "space_group": "P-6", "share_of_atoms": 0.072, "formation_energy_eV_per_atom": -1.924, "structure_is_by_analogy": true}, {"formula": "Li2S", "space_group": "Fm-3m", "share_of_atoms": 0.057, "formation_energy_eV_per_atom": -1.511, "structure_is_from": "the Materials Project"}], "energy_above_that_mixture_meV_per_atom": 1}, "notes_on_the_results": {"notes": ["Through its 6 S, each Na shares edges with 6 Na, 2 Li and 4 Pa, and corners with 2 Li and 4 Pa. Through its 6 S, Li shares edges with 6 Na and 6 Pa, and corners with 6 Na. Through its 6 S, Pa shares edges with 6 Na, 3 Li and 3 Pa, and corners with 6 Na.", "The band gap is indirect, from the zone-boundary point k = (0, 1, 0) to a point near k = (0.64, 0.01, −0.58). The least direct gap lies at a point near k = (0.33, 1, −0.33). r²SCAN puts the filled 5f levels of protactinium too high and the empty ones too low, so the real gap may be much wider than r²SCAN's. Here k is in the reciprocal axes of the conventional cell."]}, "run_times": {"relaxation_and_ground_state": ["The learned potential PET-MAD, first guess at the structure, which DFT may not use (12 atoms): 7 s on 4 vCPUs (AMD EPYC).", "r²SCAN single point, 6 runs (12 atoms): from 9 s (45 k-points, light settings) to 21 s (32 k-points, spin-polarised) on 4 vCPUs (Intel Xeon), summing to 1.7 min.", "r²SCAN single point, 12 runs (spin-polarised): from 8 s (24 atoms, 30 k-points, light settings) to 23 s (12 atoms, 160 k-points) on 16 vCPUs (Intel Xeon), summing to 2.9 min.", "r²SCAN relaxation, 5 runs (12 atoms, spin-polarised): from 15 s (84 k-points, 6 steps) to 27 s (135 k-points, 2 steps) on 16 vCPUs (Intel Xeon), summing to 96 s.", "r²SCAN single point (12 atoms, 45 k-points, spin-polarised, light settings): 58 s on 4 vCPUs (Intel Xeon).", "r²SCAN single point with band energies, 3 runs (12 atoms, 135 k-points, spin-polarised): from 21 s (bands at 17 k-points) to 46 s (bands at 152 k-points) on 16 vCPUs (Intel Xeon), summing to 99 s.", "r²SCAN single point with band energies (12 atoms, 36 k-points, bands at 11 k-points, spin-polarised): 35 s on 4 vCPUs (Intel Xeon).", "r²SCAN+SOC single point with band energies, 2 runs (12 atoms, 36 k-points): 34 s (with a search for the band edges over many further k-points) and 50 s (bands at 11 k-points) on 16 vCPUs (Intel Xeon).", "Together these used 2.2 vCPU-hours."]}}